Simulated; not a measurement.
{"formula": "La6Bi3AsTe2", "space_group": "C2/m", "property": "orbital make-up of the electronic states", "method": {"name": "r²SCAN+rVV10, with Löwdin's projections of the states", "program": "our DFT code", "known_error": "In our tests on 61 crystals, our DFT code and VASP agreed within 0.05 eV on a centre and 1 point on a share nine times in ten, but another choice of orbitals often changes a share by 10 to 60% of itself, and typically moves a centre by 0.1 eV, or by 0.3 for an early metal's d and 0.7 for a metal's p."}, "notes": ["Our DFT code projects the states on free atoms' orbitals, made orthogonal by Löwdin's method, and our own script averages over energy, so counts and shares are approximate.", "A shell's centre is the mean energy of the middle 80% of its filled states, over all its element's atoms, and its marks are the means around their 10% and 90% points. Its count includes its share of the bonds, so a formally empty shell has one too.", "Energies are from the Fermi level, and states are counted down to −12 eV, or −17 for La 5d, Bi 6s, Bi 6p, As 4s, As 4p, Te 5s and Te 5p. A shell may have gaps between its marks, so its centre is a mean and needn't be a level. Weight in a distant band can pull a mark far out, and the centre too.", "Densities of states are of both spins, and are converged to about 5%, except beside narrow peaks and in dips. Those at the Fermi level are averaged over about 0.1 eV, so beside a steep edge they take in its tail.", "The rest of the states lies in shells that aren't named, such as most elements' outer s, or in no orbital, as between the atoms. Most metals' empty p shells aren't projected on, so their neighbours' counts and shares take in part of that weight.", "The d shell of La is wide enough to take in part of the neighbours' states, so its weight in the filled states and at the Fermi level can be too high.", "The f shell of La is empty in the free atom, so its count is mixed in from other states, and its weight in the filled states and at the Fermi level depends much on the projection.", "These states are calculated without spin–orbit coupling, which would split Bi 6p and Te 5p."], "values": {"filled_shells": {"La 5d": {"electrons_per_atom": 2.0, "centre_eV": null, "lower_mark_eV": null, "upper_mark_eV": -0.7}, "La 4f": {"electrons_per_atom": 0.2, "centre_eV": -1.91, "lower_mark_eV": -4.3, "upper_mark_eV": -0.3}, "Bi 6s": {"electrons_per_atom": 1.6, "centre_eV": -10.74, "lower_mark_eV": -10.9, "upper_mark_eV": -10.5}, "Bi 6p": {"electrons_per_atom": 3.7, "centre_eV": -2.18, "lower_mark_eV": -3.2, "upper_mark_eV": -1.5}, "As 4s": {"electrons_per_atom": 1.5, "centre_eV": -10.47, "lower_mark_eV": -10.8, "upper_mark_eV": -10.4}, "As 4p": {"electrons_per_atom": 3.8, "centre_eV": -2.57, "lower_mark_eV": -3.2, "upper_mark_eV": -1.8}, "Te 5s": {"electrons_per_atom": 1.6, "centre_eV": -12.08, "lower_mark_eV": -12.2, "upper_mark_eV": -11.9}, "Te 5p": {"electrons_per_atom": 4.4, "centre_eV": -3.87, "lower_mark_eV": -4.5, "upper_mark_eV": -2.7}}, "states_at_the_fermi_level_per_eV_per_atom": 0.38, "mean_states_per_eV_per_atom_in_ranges_from_the_fermi_level": {"−1.5 to 0 eV": 0.2, "−0.3 to 0 eV": 0.31, "0 to 0.3 eV": 0.43, "0 to 1.5 eV": 1.18}, "shares_at_the_fermi_level_percent": {"La 5d": 74, "La 4f": 12, "Bi 6p": 6, "Te 5p": 2, "As 4p": 1, "the rest": 4}, "states_at_the_fermi_level_per_eV_per_atom_of_its_element": {"La 5d": 0.57, "La 4f": 0.091, "Bi 6s": 0.002, "Bi 6p": 0.09, "As 4s": 0.002, "As 4p": 0.057, "Te 5s": 0.003, "Te 5p": 0.056}}, "structure": {"cell": {"a": 19.991, "b": 4.592, "c": 9.192, "beta": 102.97}, "sites": [["La", "4i", 0.159, 0, 0.5777], ["La", "4i", 0.165, 0, 0.0857], ["La", "4i", 0.4982, 0, 0.7331], ["Bi", "2a", 0, 0, 0], ["Bi", "4i", 0.3299, 0, 0.665], ["As", "2c", 0, 0, 0.5], ["Te", "4i", 0.3338, 0, 0.166]], "relaxed_in": "r²SCAN+rVV10", "starting_structure": "a calculated one from the Alexandria database"}, "ground_state": {"method": "r²SCAN+rVV10", "program": "our DFT code", "energy_above_hull_meV_per_atom": 25, "magnetic_order": "none"}, "notes_on_the_results": {"notes": ["Part of La 5d lies far down, among the s bands, which pull its lower mark down to −7.9 eV, and can pull its centre too, which comes out at −2.70 eV, so neither is given as a value.", "Within 1.5 eV of the Fermi level the density of states, per eV and atom and averaged over about 0.1 eV, is highest (6.84) at the upper end of that range. Within 1.5 eV of the Fermi level it is lowest (0.034) at −0.90 eV."]}, "run_times": {"this_property": ["Our DFT code, r²SCAN+rVV10 single point with density of states (12 atoms, 256 k-points, 1,800-point k-mesh for the density of states): 2.8 min on 16 vCPUs (AMD EPYC)."]}}